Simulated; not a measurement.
{"material": "amorphous Al₆₉Hf₃₁ oxynitride with 6% N", "family": "amorphous high-κ oxides", "design": {"base": "Al", "second": "Hf", "second_percent": 31, "third": null, "third_percent": 0, "fourth": null, "fourth_percent": 0, "nitrogen": 6}, "nominal_atomic_percent": {"Al": 26.47, "Hf": 11.89, "N": 3.7, "O": 57.94}, "method": "One cell of this glass, which learned potentials quenched from the melt and DFT then relaxed. One cell's values scatter about the glass's. Springs kept the hot anions from pairing. So fast a quench leaves more disorder than a real glass has, and the composition may really crystallise or unmix. VASP then calculated the cells in r²SCAN+rVV10 at one k-point, without spin. A cell counts as relaxed if no force is over 0.15 eV/Å. A learned potential proposes how the ions follow a strain or a field, and directions in which it slides are pinned. That can leave one cell's modulus a fifth too high. The moduli are Voigt's averages, an upper bound. Neighbours are counted within 1.32 times the cation's usual distance to its three nearest anions, and their means are over the cations. The mean bond length averages each kind of bond's median. The formation energy is from the elements' crystals and molecules, whose runs had their own cutoff and k-meshes, with no correction. The electrons' responses are plain r²SCAN's. The spectrum is of independent electrons on a finer mesh, with the empty bands raised by HSE06's shift. Tauc's line is fitted where α is 30,000 to 200,000 per cm, and no gap is given where it ends well below the cells' lowest transitions. The index is at 633 nm, from ε∞ in a finite field, with that spectrum's dispersion.", "check_against_measurements": {"summary": "Against measurements on dense films and bulk glasses of oxides and oxynitrides, this method's mean error, and its root-mean-square error in a change, were: density 1% low and 5% (45 cases); Young's modulus 18% low and 21% (29 cases); index 1% high and 3% (34 cases); dielectric constant κ 3% low and 37% (76 cases); Tauc gap 13% low and 23% (31 cases, and 1 with no value). Over amorphous materials of all sorts, they were 1% high and 2% for 50 bond lengths, and 1% high and 13% for 53 coordination numbers. No formation energy or thermal conductivity was compared.", "properties": {"density": {"bar": "met", "least_change_taken_as_resolved": "12%"}, "Young's modulus": {"bar": "missed, with an error in a change of 21% (23% among films), against a bar of 11% and 64% for predicting no change", "least_change_taken_as_resolved": "26%"}, "refractive index": {"bar": "missed, with an error in a change of 4.1% among films, against a bar of 3.5% and 19% for predicting no change", "least_change_taken_as_resolved": "7%"}, "dielectric constant κ": {"bar": "missed, with an error in a change of 37% (45% among films), against a bar of 15% and 90% for predicting no change", "least_change_taken_as_resolved": "57%"}, "Tauc gap": {"bar": "missed, with an error in a change of 23%, against a bar of 9% and 39% for predicting no change", "least_change_taken_as_resolved": "26%"}, "mean bond length": {"bar": "missed, with an error in a change of 2.7% among films, against a bar of 2% and 22% for predicting no change", "least_change_taken_as_resolved": "4%"}, "mean coordination number": {"bar": "missed, with an error in a change of 13% (15% among films), against a bar of 10% and 69% for predicting no change", "least_change_taken_as_resolved": "17%"}}}, "atoms_in_the_cell": {"Al": 28, "Hf": 12, "N": 4, "O": 60}, "density_g_per_cm3": 5.374, "youngs_modulus_gpa": 165.437, "mean_coordination": 4.95, "mean_bond_length_angstrom": 1.923, "formation_energy_ev_per_atom": -3.244, "static_dielectric_constant": 10.445, "refractive_index": 1.84, "tauc_gap_ev": 5.474, "bulk_modulus_gpa": 127.841, "shear_modulus_gpa": 64.407, "electronic_dielectric_constant": 3.31, "hse06_gap_between_levels_at_gamma_ev": 4.848, "failures": [], "structure_from_the_learned_potential": {"cubic_cell_side_angstrom": 10.652, "positions_angstrom": {"Al": [[9.682, 10.331, 7.401], [7.266, 5.123, 1.658], [9.437, 9.163, 9.947], [5.792, 6.067, 5.608], [10.011, 1.184, 10.2], [4.517, 4.1, 4.436], [5.933, 10.071, 3.088], [6.728, 10.259, 8.427], [6.418, 0.649, 5.576], [10.364, 7.23, 3.218], [6.314, 5.4, 9.309], [1.947, 3.386, 3.116], [3.376, 4.999, 9.271], [7.05, 2.344, 2.981], [2.105, 7.859, 5.616], [10.221, 3.867, 8.565], [4.914, 9.155, 5.844], [7.743, 7.969, 1.75], [10.155, 1.795, 5.272], [5.267, 3.097, 7.027], [5.324, 7.6, 8.494], [3.584, 7.062, 0.107], [8.074, 2.31, 7.781], [0.226, 6.544, 8.13], [9.815, 6.406, 0.262], [4.568, 1.804, 2.385], [1.667, 5.749, 1.25], [10.494, 9.543, 5.049]], "Hf": [[4.219, 9.908, 0.181], [2.688, 0.584, 6.022], [9.141, 5.199, 5.849], [8.839, 10.62, 2.482], [2.023, 3.734, 6.683], [2.417, 1.787, 9.799], [7.795, 7.884, 6.802], [4.473, 7.184, 3.017], [5.774, 2.596, 10.143], [1.659, 9.195, 8.402], [1.497, 0.65, 2.284], [9.691, 3.814, 2.841]], "N": [[4.709, 6.254, 9.571], [7.05, 0.663, 3.835], [6.491, 9.767, 6.674], [7.526, 6.355, 5.524]], "O": [[9.019, 10.602, 0.334], [0.393, 6.935, 1.529], [3.282, 6.123, 1.732], [3.14, 7.179, 4.436], [2.154, 5.911, 10.212], [9.287, 2.478, 9.282], [10.606, 10.511, 9.016], [0.564, 2.322, 3.3], [4.634, 0.314, 5.369], [3.17, 4.979, 7.583], [1.536, 7.426, 7.256], [6.686, 4.484, 0.12], [8.692, 7.787, 0.239], [8.375, 9.501, 8.525], [5.227, 4.459, 5.996], [5.976, 3.833, 8.473], [8.753, 2.008, 2.224], [0.66, 8.096, 4.507], [5.387, 8.713, 4.1], [7.045, 9.56, 1.811], [5.559, 9.218, 9.28], [3.756, 3.422, 10.01], [2.436, 0.048, 0.505], [6.985, 6.829, 8.484], [6.033, 2.208, 1.441], [1.003, 4.416, 2.082], [9.856, 0.333, 4.32], [9.139, 9.198, 6.089], [5.23, 2.701, 3.735], [5.22, 5.613, 3.929], [4.495, 1.09, 10.037], [4.564, 0.07, 2.164], [5.18, 7.441, 6.66], [0.092, 10.04, 2.123], [10.242, 5.44, 9.481], [9.384, 3.324, 4.842], [9.209, 1.271, 6.816], [7.531, 4.051, 3.012], [2.513, 0.405, 8.29], [8.967, 8.285, 2.993], [0.114, 8.03, 9.315], [9.473, 6.808, 7.135], [3.665, 2.368, 6.816], [0.73, 10.044, 6.56], [2.75, 3.994, 4.554], [2.976, 2.385, 2.124], [0.375, 4.895, 7.059], [6.579, 6.702, 1.96], [1.134, 2.012, 5.946], [0.757, 1.816, 0.386], [3.056, 8.506, 9.709], [4.407, 8.233, 1.233], [1.281, 3.073, 8.6], [6.649, 2.12, 6.539], [8.687, 3.963, 7.459], [3.137, 9.168, 6.385], [6.945, 1.312, 8.963], [2.155, 0.168, 4.115], [9.02, 5.232, 1.337], [10.027, 5.644, 3.965]]}}, "structure_relaxed_by_dft": {"cubic_cell_side_angstrom": 10.653, "positions_angstrom": {"Al": [[9.686, 10.331, 7.404], [7.266, 5.124, 1.669], [9.435, 9.168, 9.953], [5.785, 6.066, 5.599], [10.013, 1.189, 10.209], [4.51, 4.097, 4.434], [5.927, 10.075, 3.089], [6.731, 10.259, 8.423], [6.419, 0.651, 5.58], [10.375, 7.23, 3.222], [6.325, 5.406, 9.319], [1.944, 3.378, 3.108], [3.385, 5.006, 9.262], [7.051, 2.348, 2.986], [2.11, 7.853, 5.62], [10.22, 3.865, 8.561], [4.908, 9.156, 5.844], [7.741, 7.968, 1.758], [10.16, 1.796, 5.267], [5.27, 3.102, 7.03], [5.324, 7.604, 8.499], [3.583, 7.068, 0.109], [8.075, 2.311, 7.779], [0.219, 6.544, 8.126], [9.814, 6.412, 0.26], [4.569, 1.809, 2.368], [1.667, 5.739, 1.245], [10.508, 9.547, 5.05]], "Hf": [[4.219, 9.91, 0.177], [2.691, 0.586, 6.036], [9.14, 5.201, 5.845], [8.832, 10.62, 2.483], [2.022, 3.733, 6.681], [2.421, 1.787, 9.808], [7.791, 7.888, 6.796], [4.486, 7.184, 3.013], [5.775, 2.604, 10.143], [1.657, 9.194, 8.408], [1.502, 0.644, 2.284], [9.694, 3.812, 2.839]], "N": [[4.717, 6.258, 9.582], [7.052, 0.663, 3.835], [6.491, 9.766, 6.674], [7.526, 6.362, 5.506]], "O": [[9.019, 10.606, 0.338], [0.396, 6.928, 1.533], [3.279, 6.127, 1.735], [3.159, 7.17, 4.455], [2.16, 5.904, 10.21], [9.283, 2.48, 9.285], [10.607, 10.514, 9.024], [0.562, 2.315, 3.304], [4.635, 0.317, 5.384], [3.168, 4.988, 7.575], [1.524, 7.431, 7.257], [6.679, 4.488, 0.132], [8.693, 7.795, 0.247], [8.379, 9.508, 8.528], [5.22, 4.459, 5.994], [5.984, 3.84, 8.477], [8.757, 2.008, 2.225], [0.672, 8.099, 4.503], [5.384, 8.72, 4.1], [7.04, 9.558, 1.818], [5.565, 9.221, 9.283], [3.761, 3.427, 9.994], [2.426, 0.04, 0.497], [6.989, 6.835, 8.489], [6.041, 2.207, 1.437], [0.996, 4.407, 2.075], [9.864, 0.332, 4.32], [9.155, 9.193, 6.091], [5.228, 2.705, 3.723], [5.223, 5.601, 3.915], [4.49, 1.097, 10.058], [4.564, 0.074, 2.158], [5.191, 7.444, 6.661], [0.09, 10.038, 2.122], [10.237, 5.441, 9.48], [9.381, 3.319, 4.838], [9.21, 1.27, 6.814], [7.54, 4.052, 3.02], [2.519, 0.4, 8.296], [8.969, 8.277, 2.997], [0.106, 8.032, 9.313], [9.464, 6.804, 7.133], [3.663, 2.373, 6.836], [0.741, 10.049, 6.562], [2.744, 3.984, 4.551], [2.97, 2.383, 2.103], [0.375, 4.897, 7.059], [6.573, 6.704, 1.967], [1.138, 2.013, 5.945], [0.757, 1.823, 0.392], [3.053, 8.506, 9.716], [4.41, 8.235, 1.238], [1.274, 3.064, 8.599], [6.651, 2.128, 6.534], [8.692, 3.961, 7.455], [3.138, 9.164, 6.391], [6.936, 1.312, 8.95], [2.155, 0.164, 4.122], [9.017, 5.245, 1.344], [10.043, 5.647, 3.977]]}}, "run_times": ["melt and quench on the learned potential PET-MAD-S 1.6 (with VASP's single points, to correct its pressure), 6 runs (99 to 104 atoms): 2,856 to 2,964 s each on 4 vCPUs (Intel Xeon).", "r²SCAN+rVV10 relaxation in VASP, 6 runs (99 to 104 atoms): 197 to 481 s each on 16 vCPUs (AMD EPYC, Intel Xeon).", "r²SCAN response to a field in VASP, 4 runs (99 to 104 atoms): 783 to 1,427 s each on 16 vCPUs (AMD EPYC, Intel Xeon).", "r²SCAN+rVV10 force constants in VASP, 4 runs (99 to 104 atoms): 563 to 988 s each on 16 vCPUs (AMD EPYC).", "r²SCAN+rVV10 elastic constants in VASP, 6 runs (99 to 104 atoms): 597 to 1,381 s each on 16 vCPUs (AMD EPYC, Intel Xeon).", "HSE06 levels in VASP, 4 runs (99 to 104 atoms): 125 to 254 s each on 16 vCPUs (AMD EPYC, Intel Xeon).", "r²SCAN optical spectrum in VASP, 4 runs (99 to 104 atoms): 522 to 630 s each on 16 vCPUs (AMD EPYC, Intel Xeon)."]}